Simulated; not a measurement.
{"formula": "Zn2SnO4", "space_group": "Cmmm", "property": "point defect", "of": {"defect": "Sb on Sn's site"}, "method": {"name": "r²SCAN supercell at one k-point, searched from several starting structures in PBEsol, relaxed in VASP, given its energies by single points in our DFT code, corrected for its size, and set against HSE06's band edges", "program": "VASP 6.6.1 for the supercells' structures, with our DFT code for their energies, our DFT code for the band edges and the permittivity, and pydefect 0.10.1 for the correction", "known_error": "Twenty donors' levels were 0.15 eV from measured ones on average, but the seven deeper than 0.1 eV were 0.4 off and the worst 1.4; formation energies were 0.5 eV off for Schottky and Frenkel pairs, nearly all in halides, and a like calculation of neutral oxygen vacancies was 0.8 eV off. All those tests but the oxygen vacancies' had VASP's energies for the supercells, and not our DFT code's. The cells weren't relaxed again in our DFT code, which would usually change the energies only slightly."}, "notes": ["Charges from +1 to −1 were calculated, in a supercell of 63 atoms whose images lie 9.5 Å apart. There, at one mean-value k-point, away from Γ, VASP relaxed eleven defect structures with PBEsol, and then, with r²SCAN, the best at each charge that the defect held. A relaxation stops, often at its first step in the second functional, once it is predicted to gain under 4 meV more in the first or 8 meV in the second, and that gain is counted. One that runs out of steps may have up to 50 meV left. The size correction (after Kumagai and Oba) uses a static permittivity of 9 to 41 by axis.", "The remaining notes are on the crystal's structure and ground state.", "The gap of an oxide of Zn, Cd, In or tetravalent Sn in r²SCAN is often half the real one."], "caution": "Some of these results are doubtful; see the notes after them.", "structure": {"cell": {"a": 5.701, "b": 8.912, "c": 3.222}, "sites": [["Zn", "4i", 0, 0.163, 0], ["Sn", "2c", 0.5, 0, 0.5], ["O", "4g", 0.2533, 0, 0], ["O", "4j", 0, 0.2759, 0.5]], "relaxed_in": "r²SCAN", "starting_structure": "a guess, made by putting other elements into another crystal's structure, and relaxing or resizing it with learned potentials"}, "values": {"host_band_gap_eV": 2.48, "stable_charges": [1, 0], "further_charges_may_be_stable": true, "transition_levels": [{"charges": "+1/0", "above_valence_band_eV": 2.47, "below_conduction_band_eV": 0.01, "kind": "shallow donor"}], "formation_energy_with_fermi_level_at_valence_band_top_eV": {"+1": -2.3, "0": 0.17}, "formation_energy_with_fermi_level_in_mid_gap_eV": -1.06, "growth_for_these_energies": {"favours_the_defect": "most", "chemical_potentials_from_elements_at_0_K_eV": {"Sb": -0.35, "Sn": -1.36}, "in_equilibrium_with": ["the phases into which the crystal would decompose, in its place", "solid SnO₂ from the Materials Project", "solid ZnO from the Materials Project", "solid Zn₇Sb₂O₁₂", "solid ZnSb₂O₄ from the Materials Project"]}}, "ground_state": {"method": "r²SCAN", "program": "our DFT code", "energy_above_hull_meV_per_atom": 51, "magnetic_order": "none"}, "notes_on_the_results": {"notes": ["Aligned by the mean electrostatic potential, HSE06's valence-band top lies 0.89 eV below r²SCAN's, and its conduction-band bottom 0.27 eV above r²SCAN's, whose gap is 1.33 eV with the supercell's settings. These values leave out spin–orbit coupling, which hardly changes the ground state's gap. Unless it is said below, a deep level stays put while those edges move, so its depth changes by that edge's shift.", "The formation energies and levels are from single points in our DFT code with r²SCAN, at the same k-point, on the structures that VASP relaxed: the perfect cell's and the defect's at a charge of +1. The elements' energies are our DFT code's too, as the chemical potentials are. The structures, the spins, the orbitals that decide which states count and the band masses are VASP's. So are r²SCAN's own gap and band edges above. Any other structure's energy is VASP's, plus the two codes' difference at the nearest of those charges.", "The level (+1/0) is shallow: no deeper state of its electron was found by a search that began in PBEsol, and a hydrogen-like model with a calculated band mass of 0.21 free-electron masses binds it by roughly 0.012 eV.", "At a charge of +1, it has 6 O at 1.94 to 2.05 Å, where Sn had 6 O at 2.00 to 2.14 Å.", "These energies put the crystal 51 meV per atom above its competing phases of other formulas, so it is taken as level with them, which narrows the chemical potentials' range or fixes them.", "At a charge of −1 the extra electrons spread widely from each of the search's usual starting structures that settled in PBEsol, whose conduction band lies too low. So four distorted starting structures were relaxed again at a k-point where that band lies 1.27 eV higher. The lowest structure that kept those electrons localised was relaxed in r²SCAN at the usual k-point, but gave no such state there. A DX centre isn't ruled out.", "O₂ is taken as no richer than at 1000 K and 1 bar, and all else is at 0 K. With the Fermi level less than 2.30 eV above the valence-band top its energy is below zero, so it would form until it had pushed the Fermi level back. No growth is in equilibrium with so unstable a crystal. Its own atoms' chemical potentials are on average 0.05 eV higher than those that are used, and one element's may be many times that, which would shift the formation energies, but not the levels.", "Only the nearest neighbours are listed, so longer bonds may be left out. HSE06 often makes so wide a gap too narrow, by a few tenths of an eV or, in the widest, by over 2 eV, so levels may lie further from one edge or both than is given, and one just inside the true gap may be missed. The edges' error also passes into the formation energies of charged states, and of those with a shallow or localised carrier.", "The remaining notes are on the crystal's structure and ground state.", "Another structure of this formula, one from the Materials Project in space group Imma, lies 32 meV per atom below the crystal."]}, "run_times": {"this_property": ["Our DFT code, r²SCAN single point (7 atoms, 120 k-points): 4 s on 4 vCPUs (AMD EPYC).", "Our DFT code, HSE06 single point with band energies (7 atoms, 225 k-points, bands at 3 k-points): 39 s on 16 vCPUs (AMD EPYC).", "Our DFT code, r²SCAN single point with band energies (7 atoms, 250 k-points, bands at 4 k-points): 6 s on 4 vCPUs (AMD EPYC).", "Our DFT code, r²SCAN DFPT Γ-point phonons, permittivity and Born charges with their ground state (7 atoms, 288 k-points, further k-points of its own for the field's response): 37 s on 16 vCPUs (AMD EPYC).", "pydefect, finite-size charge corrections, 12 runs: 2 to 3 s each on 4 vCPUs (AMD EPYC), summing to 33 s.", "Our DFT code, r²SCAN single point, 2 runs (63 atoms, 1 k-point): 12 s and 27 s (charged cell) on 4 vCPUs (Intel Xeon).", "Its runs, timed or not, include those on the perfect crystal, and any on an element, but not those behind its hull of competing phases."]}}